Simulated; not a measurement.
{"formula": "TaCuAu4", "space_group": "P4/mmm", "property": "Mössbauer parameters", "of": {"nucleus": "197Au"}, "method": {"name": "r²SCAN", "program": "dft", "known_error": "Those of linear gold(I) were 11 to 38% too small, and those of square-planar gold(III) up to 1.9 mm/s off, most of all where the measured one is near zero."}, "notes": ["Spin–orbit coupling is left out, which can move the gradients at and beside Ta and Au. In our tests it moved some heavy elements' by next to nothing, and Bi's in Bi₂Se₃ by over half.", "The line was fitted to shifts from −1.47 to +2.45 mm/s, so one outside that range may be further off."], "caution": "Some of these results are doubtful; see the notes after them.", "values": {"sites": {"Au1": {"isomer_shift_mm_per_s": null, "quadrupole_splitting_mm_per_s": 0.59, "Vzz_1e21_V_per_m2": 5.57, "asymmetry": 0, "Vzz_axis": "along c"}, "Au2": {"isomer_shift_mm_per_s": null, "quadrupole_splitting_mm_per_s": -0.73, "Vzz_1e21_V_per_m2": -6.92, "asymmetry": 0, "Vzz_axis": "along c"}}}, "structure": {"cell": {"a": 2.926, "c": 11.553}, "sites": [["Ta", "1a", 0, 0, 0], ["Cu", "1d", 0.5, 0.5, 0.5], ["Au", "2g", 0, 0, 0.3542], ["Au", "2h", 0.5, 0.5, 0.1703]], "relaxed_in": "r²SCAN", "starting_structure": "a calculated one from the Alexandria database"}, "ground_state": {"method": "r²SCAN", "program": "dft", "energy_above_hull_meV_per_atom": 2, "magnetic_order": "none"}, "notes_on_the_results": {"notes": ["The parameters are for atoms at rest. Velocities are for the γ ray of 77.3 keV. The splitting has the sign of eQVzz, for the ground level's tabulated quadrupole moment Q of +547 mb (Stone, IAEA, INDC(NDS)-0833, 2021). A site's number counts its element's sites in the structure's order.", "At Au1 the isomer shift comes out as +0.90 mm/s.", "At Au1, a coarser mesh of k-points changes the quadrupole splitting by 0.04 mm/s.", "At Au2 the isomer shift comes out as +2.66 mm/s.", "By Löwdin's projections in the DFT code, Au1's d orbitals hold 9.77 electrons, and dxy + dx²−y² − (dxz + dyz)/2 − dz² is 0.00, with z along the axis of Vzz; Au2's d orbitals hold 9.60 electrons, and dxy + dx²−y² − (dxz + dyz)/2 − dz² is +0.04, with z along the axis of Vzz. These counts move charge from anions to cations, so they compare only between sites with like neighbours, and to about 0.03 electron. A positive imbalance makes Vzz more positive, but uneven p orbitals, which aren't counted, often outweigh it.", "The isomer shift is against a source in Pt, from the density at the nucleus by a straight line that is fitted to the measured shifts of 12 sites. It misses those by nearly a fifth of their range, so the shift isn't given as a value."]}, "run_times": {"this_property": ["r²SCAN single point with electric field gradients (6 atoms, 3,920 k-points): 2.0 min on 4 vCPUs (Intel Xeon).", "r²SCAN single point with electric field gradients on a coarser k-mesh as a check (6 atoms, 1,800 k-points): 57 s on 4 vCPUs (Intel Xeon).", "r²SCAN single point (6 atoms, 864 k-points): 21 s on 4 vCPUs (AMD EPYC).", "Together these used 13 vCPU-minutes."]}}